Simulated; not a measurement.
{"formula": "Cd2ZnSe3", "space_group": "Imm2", "property": "lattice thermal conductivity", "of": {"temperature_K": 300}, "method": {"name": "the phonons' Boltzmann equation with three-phonon, four-phonon and isotope scattering, and wave-like tunnelling between branches, on forces from r²SCAN+rVV10", "program": "The DFT code, phono3py 4.13 and FourPhonon 1.3, with our own scripts for the force constants", "known_error": "In our test of r²SCAN near 300 K on 44 crystals that are bonded in three dimensions, it lay typically 13% above single crystals' measured values and 50% above polycrystals', and one in ten was off by a factor of 2."}, "notes": ["Cd and Zn are ordered here on sites with like surroundings, over which a real sample may mix them at random. The conductivity is the ordered model's. Scattering by disorder is left out, so the disordered alloy's may be several times lower, above all where it mixes unlike masses.", "The conductivity is a mean over directions, for the perfect lattice as it is at 0 K, whether or not that survives to this temperature.", "The force constants were fitted to the forces in 244 randomly displaced supercells, with Born charges found by perturbation theory with r²SCAN.", "The strongest bonds set the cubic forces' share, which says little of a loosely held atom.", "The carriers' medians are weighted by the heat that each mode carries, and that of the free path needn't be the product of the other two. These medians follow whichever modes still carry the heat, so more scattering can raise them.", "Branches are counted from the lowest at each wavevector.", "The phonons' mesh has 2,210 wavevectors, and a listed mode's share of the heat is that of all its equivalent wavevectors together. The modes nearest Γ also stand for the longer waves that the mesh misses, so their shares, and those of the lowest frequencies, depend on the mesh. The four-phonon rates are sampled at random, so the lifetime and share of a mode that is scattered mostly that way can be far off.", "Tunnelling between branches is in the conductivity, and is left out of the shares of the heat and of the medians.", "The grains' walls are taken to scatter every phonon. The values by axis within one grain have the bulk crystal's tunnelling.", "An element's sites are numbered in the order in which the structure lists them.", "Wavevectors q are in the reciprocal axes of the conventional cell. After ≡ comes the shortest equivalent one.", "The remaining notes are on the crystal's structure and ground state.", "The gap in r²SCAN+rVV10 is typically 20 to 30% too narrow, by our tests."], "structure": {"cell": {"a": 4.179, "b": 12.61, "c": 5.976}, "sites": [["Cd", "4d", 0, 0.3367, 0], ["Zn", "2a", 0, 0, 0.0014], ["Se", "2b", 0, 0.5, 0.7237], ["Se", "4d", 0, 0.1586, 0.7676]], "relaxed_in": "r²SCAN+rVV10", "starting_structure": "a calculated one from the Alexandria database"}, "values": {"conductivity_W_per_m_K": 5.1, "conductivity_by_axis_W_per_m_K": {"a": 5.6, "b": 4.8, "c": 5.0}, "isotopically_pure_conductivity_W_per_m_K": 5.2, "conductivity_in_100_nm_grains_W_per_m_K": 2.6, "conductivity_by_axis_within_one_100_nm_grain_W_per_m_K": {"a": 3.0, "b": 2.3, "c": 2.4}, "frequency_below_which_heat_is_carried_in_100_nm_grains_cm-1": {"50%": 38, "90%": 99}, "percent_of_heat_by_the_lowest_three_branches_in_100_nm_grains": 60, "lattice_thermal_diffusivity_mm2_per_s": 3.4, "isochoric_heat_capacity_MJ_per_m3_K": 1.51, "heat_carriers": {"median_free_path_nm": 130, "median_speed_km_per_s": 1.9, "median_lifetime_ps": 60, "percent_of_heat_capacity_that_carries_half_the_heat": 0.72}, "frequency_below_which_heat_is_carried_cm-1": {"50%": 28, "90%": 73}, "percent_of_heat_by_frequency_cm-1": {"0 to 10": 5, "10 to 20": 22, "20 to 30": 28, "30 to 40": 18, "40 to 50": 9, "50 to 60": 4, "60 to 70": 4, "70 to 80": 2, "80 to 90": 2, "90 to 100": 2, "over 100": 5}, "percent_of_heat_by_branch": {"1": 27, "2": 29, "3": 21, "4": 7, "5": 3, "6": 2, "7 to 18": 11}, "modes_that_carry_the_most_heat": [{"branch": 3, "at": "q = (0, 1/5, 0)", "equivalent_wavevectors": 2, "frequency_cm-1": 21, "speed_km_per_s": 3.8, "lifetime_ps": 170, "percent_of_heat": 2.5}, {"branch": 3, "at": "q = (1/17, 0, 1/13)", "equivalent_wavevectors": 4, "frequency_cm-1": 27, "speed_km_per_s": 4.1, "lifetime_ps": 95, "percent_of_heat": 2.3}, {"branch": 3, "at": "q = (0, 0, 1/13)", "equivalent_wavevectors": 2, "frequency_cm-1": 16, "speed_km_per_s": 3.6, "lifetime_ps": 220, "percent_of_heat": 2.2}, {"branch": 3, "at": "q = (1/17, 0, 0)", "equivalent_wavevectors": 2, "frequency_cm-1": 19, "speed_km_per_s": 3.9, "lifetime_ps": 170, "percent_of_heat": 2.2}, {"branch": 3, "at": "q = (1/17, 1/5, 0)", "equivalent_wavevectors": 4, "frequency_cm-1": 25, "speed_km_per_s": 3.5, "lifetime_ps": 99, "percent_of_heat": 1.9}, {"branch": 3, "at": "q = (1/17, 1/5, 1/13)", "equivalent_wavevectors": 8, "frequency_cm-1": 31, "speed_km_per_s": 3.6, "lifetime_ps": 52, "percent_of_heat": 1.9}, {"branch": 2, "at": "q = (0, 0, 1/13)", "equivalent_wavevectors": 2, "frequency_cm-1": 9, "speed_km_per_s": 2.1, "lifetime_ps": 580, "percent_of_heat": 1.8}, {"branch": 3, "at": "q = (0, 1/5, 1/13)", "equivalent_wavevectors": 4, "frequency_cm-1": 29, "speed_km_per_s": 4.1, "lifetime_ps": 61, "percent_of_heat": 1.6}], "heat_capacity_weighted_anharmonic_linewidth_percent_of_frequency": 2.3, "cubic_forces_at_classical_thermal_displacements_percent_of_harmonic": 23, "four_phonon_percent_of_heat_carrying_phonons_scattering": 24, "tunnelling_percent_of_conductivity": 2}, "measured": ["Measured on ZnCd2Se3 (alloy, P63mc): thermal conductivity 2.449 W/(m K) (295 K, photopyroelectric diffusivity and effusivity)."], "ground_state": {"method": "r²SCAN+rVV10", "program": "dft", "energy_above_hull_meV_per_atom": 8, "magnetic_order": "none"}, "notes_on_the_results": {"notes": ["The conductivity would be 36% higher without four-phonon scattering, and 1% lower in the relaxation-time approximation.", "Our own correction for the longest sound waves, which phono3py's mesh samples poorly, gives 11% of the conductivity.", "Tunnelling isn't calculated again for the mean values without four-phonon scattering, with one isotope of each element and in grains, but is held at 0.10 W/(m K).", "By the fitted force constants, the lowest optical mode at Γ is 40 cm⁻¹, moving the atoms mostly along a, with 70% of its kinetic energy on Cd and 30% on Se (30% on Se2); and the lowest mode of the waves that double the cell, at the zone-boundary point q = (0, 0, 1) ≡ (0, 1, 0), is 29 cm⁻¹, moving the atoms mostly along a, with 47% of its kinetic energy on Cd, 41% on Se (26% on Se2 and 15% on Se1) and 12% on Zn. Under 40 cm⁻¹ the fit can be off by tens of cm⁻¹, and can hide a weak instability.", "A separate calculation of its harmonic spectrum, by frozen waves, found no imaginary mode at its own wavevectors."]}, "run_times": {"this_property": ["Drawing of randomly displaced supercells: 1 s on 4 vCPUs (AMD EPYC).", "r²SCAN+rVV10 single point, 112 runs: from 8 s (30 atoms, 2×2×2 k-mesh) to 34 s (30 atoms, 32 k-points) on 16 vCPUs, summing to 25 min.", "r²SCAN+rVV10 single point, 136 runs: from 14 s (18 atoms, 12 k-points) to 32 s (24 atoms, 12 k-points) on 4 vCPUs (AMD EPYC), summing to 53 min.", "r²SCAN DFPT permittivity and Born charges with their ground state (6 atoms, 144 k-points, 576-point k-mesh for the density and further k-points of its own for the field's response): 4.2 min on 4 vCPUs (Intel Xeon 6975P-C).", "phono3py and FourPhonon, phonon Boltzmann transport with three-phonon scattering and randomly sampled four-phonon processes, after a fit of force constants to given forces (6 atoms, 2,210 three-phonon q-points): 6.4 min on 16 vCPUs (AMD EPYC).", "Together these used 12 vCPU-hours."]}}